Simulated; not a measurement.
{"formula": "Ag5ZnGa4", "space_group": "C2/m", "property": "orbital make-up of the electronic states", "method": {"name": "r²SCAN, with Löwdin's projections of the states", "program": "our DFT code", "known_error": "In our tests on 61 crystals, our DFT code and VASP agreed within 0.05 eV on a centre and 1 point on a share nine times in ten, but another choice of orbitals often changes a share by 10 to 60% of itself, and typically moves a centre by 0.1 eV, or by 0.3 for an early metal's d and 0.7 for a metal's p."}, "notes": ["Our DFT code projects the states on free atoms' orbitals, made orthogonal by Löwdin's method, and our own script averages over energy, so counts and shares are approximate.", "A shell's centre is the mean energy of the middle 80% of its filled states, over all its element's atoms, and its marks are the means around their 10% and 90% points. Its count includes its share of the bonds, so a formally empty shell has one too.", "In our tests against measurement (in arXiv:1505.05245 and arXiv:2007.11150), r²SCAN put the d states of Zn and Cd 1.6 to 3.2 eV too high.", "Energies are from the Fermi level, and states are counted down to −12 eV, or −17 for Zn 3d, Ga 4s and Ga 4p. A shell may have gaps between its marks, so its centre is a mean and needn't be a level. Weight in a distant band can pull a mark far out, and the centre too.", "Densities of states are of both spins, and are converged to about 5%, except beside narrow peaks and in dips. Those at the Fermi level are averaged over about 0.1 eV, so beside a steep edge they take in its tail.", "The rest of the states lies in shells that aren't named, such as most elements' outer s, or in no orbital, as between the atoms. Most metals' empty p shells aren't projected on, so their neighbours' counts and shares take in part of that weight."], "structure": {"cell": {"a": 13.423, "b": 3.004, "c": 8.695, "beta": 90.14}, "sites": [["Ag", "2a", 0, 0, 0], ["Ag", "4i", 0.3232, 0, 0.0807], ["Ag", "4i", 0.3315, 0, 0.4411], ["Zn", "2c", 0, 0, 0.5], ["Ga", "4i", 0.165, 0, 0.2602], ["Ga", "4i", 0.492, 0, 0.2533]], "relaxed_in": "r²SCAN", "starting_structure": "a calculated one from the Alexandria database"}, "values": {"filled_shells": {"Ag 4d": {"electrons_per_atom": 9.8, "centre_eV": -5.02, "lower_mark_eV": -6.2, "upper_mark_eV": -3.8}, "Zn 3d": {"electrons_per_atom": 10.0, "centre_eV": -7.95, "lower_mark_eV": -8.3, "upper_mark_eV": -7.4}, "Ga 4s": {"electrons_per_atom": 1.3, "centre_eV": -6.12, "lower_mark_eV": -9.8, "upper_mark_eV": -1.3}, "Ga 4p": {"electrons_per_atom": 2.4, "centre_eV": -3.65, "lower_mark_eV": -8.0, "upper_mark_eV": -0.6}}, "states_at_the_fermi_level_per_eV_per_atom": 0.29, "mean_states_per_eV_per_atom_in_ranges_from_the_fermi_level": {"−1.5 to 0 eV": 0.32, "−0.3 to 0 eV": 0.31, "0 to 0.3 eV": 0.28, "0 to 1.5 eV": 0.27}, "shares_at_the_fermi_level_percent": {"Ga 4p": 53, "Ga 4s": 13, "Ag 4d": 9, "the rest": 24}, "states_at_the_fermi_level_per_eV_per_atom_of_its_element": {"Ag 4d": 0.053, "Zn 3d": 0.012, "Ga 4s": 0.094, "Ga 4p": 0.39}}, "ground_state": {"method": "r²SCAN", "program": "our DFT code", "energy_above_hull_meV_per_atom": 96, "magnetic_order": "none"}, "notes_on_the_results": {"notes": ["Within 1.5 eV of the Fermi level the density of states, per eV and atom and averaged over about 0.1 eV, is highest (0.34) at −0.85 eV. Within 1.5 eV of the Fermi level it is lowest (0.22) at +0.60 eV."]}, "run_times": {"this_property": ["Our DFT code, r²SCAN single point with density of states (10 atoms, 576 k-points, 3,872-point k-mesh for the density of states): 1.9 min on 16 vCPUs (Intel Xeon)."]}}